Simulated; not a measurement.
{"formula": "TaOSCl7", "space_group": "Pnma", "property": "Bader charges", "method": {"name": "r²SCAN+rVV10, with Bader's analysis of the density", "program": "our DFT code", "known_error": "In our tests on over 100 crystals, our DFT code's and VASP's mean charges of an element differed by 0.01 e in the median, and by about 0.3 e at most, in perchlorates, where our DFT code's match a calculation with all the electrons."}, "notes": ["Sites are numbered by element in the order of the structure's list, and are given only where an element's atoms differ by 0.05 e or more.", "A Bader charge is not an oxidation state: in a salt it's usually smaller, and in an alloy it also counts how the atoms share the space.", "Our own script averages the atoms' charges, and gives any maximum of the density on a bond between two like atoms of a non-metal or metalloid to those atoms.", "The values leave out spin–orbit coupling.", "The remaining notes are on the crystal's structure and ground state.", "In a crystal of molecules, the gap in r²SCAN+rVV10 was typically 35 to 45% narrower than by G₀W₀ in our tests."], "caution": "The crystal's structure or ground state is in some doubt; see the notes after the results.", "structure": {"cell": {"a": 15.883, "b": 9.022, "c": 7.087}, "sites": [["Ta", "4c", 0.1329, 0.25, -0.0056], ["O", "4c", 0.2506, 0.25, 0.1698], ["S", "4c", 0.3436, 0.25, 0.1732], ["Cl", "4c", 0.0127, 0.25, 0.8261], ["Cl", "4c", 0.0698, 0.25, 0.295], ["Cl", "4c", 0.2212, 0.25, 0.7363], ["Cl", "8d", 0.1195, 0.575, 0.5086], ["Cl", "8d", 0.1462, 0.5068, 0.0168]], "relaxed_in": "r²SCAN+rVV10", "starting_structure": "a measured one from the Crystallography Open Database"}, "values": {"mean_charges_e": {"Ta": 2.64, "O": -1.31, "S": 1.7, "Cl": -0.43}, "charges_of_unlike_sites_e": {"Cl1": -0.48, "Cl2": -0.56, "Cl3": -0.52, "Cl4": -0.19, "Cl5": -0.54}, "mean_basin_volumes_Å3": {"Ta": 10.7, "O": 15.6, "S": 14.2, "Cl": 30.3}}, "ground_state": {"method": "r²SCAN+rVV10", "program": "our DFT code", "energy_above_hull_meV_per_atom": 0, "magnetic_order": "none"}, "notes_on_the_results": {"notes": ["The remaining notes are on the crystal's structure and ground state.", "Its volume ends 8% smaller and its cell's a ends 6% shorter than in the measured structure from which it began. The calculation leaves out thermal and zero-point expansion."]}, "run_times": {"this_property": ["Our DFT code, r²SCAN+rVV10 single point with Bader charges (40 atoms, 40 k-points): 76 s on 16 vCPUs (Intel Xeon)."]}}